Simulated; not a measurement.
{"formula": "UW3O11", "space_group": "Pmma", "property": "Bader charges", "method": {"name": "r²SCAN+U (U = 1 eV on uranium and 3 eV on W), with Bader's analysis of the density", "program": "our DFT code", "known_error": "In our tests on over 100 crystals, our DFT code's and VASP's mean charges of an element differed by 0.01 e in the median, and by about 0.3 e at most, in perchlorates, where our DFT code's match a calculation with all the electrons."}, "notes": ["Sites are numbered by element in the order of the structure's list, and are given only where an element's atoms differ by 0.05 e or more.", "A Bader charge is not an oxidation state: in a salt it's usually smaller, and in an alloy it also counts how the atoms share the space.", "Our own script averages the atoms' charges, and gives any maximum of the density on a bond between two like atoms of a non-metal or metalloid to those atoms.", "Electrons between the atoms, as in an electride, count as an atom's unless the density has a maximum there.", "The values leave out spin–orbit coupling.", "The remaining notes are on the crystal's structure and ground state.", "The ground state's moments on uranium are the spins alone, without the orbital moments that spin–orbit coupling brings. The real moments on uranium, and their order, may be quite different, or they may vanish.", "r²SCAN+U can choose the wrong magnetic order, or give one to a crystal that really has none."], "caution": "The crystal's structure or ground state is in some doubt; see the notes after the results.", "values": {"mean_charges_e": {"U": 2.95, "W": 3.17, "O": -1.13}, "charges_of_unlike_sites_e": {"O1": -1.11, "O2": -1.21, "O3": -1.11, "O4": -1.1, "O5": -1.07, "O6": -1.22, "O7": -1.09, "O8": -1.13}, "mean_basin_volumes_Å3": {"U": 15.0, "W": 9.0, "O": 14.4}}, "structure": {"cell": {"a": 7.49, "b": 3.871, "c": 14.021}, "sites": [["U", "2e", 0.25, 0, 0.4834], ["W", "2a", 0, 0, 0], ["W", "4i", 0.0002, 0, 0.734], ["O", "2b", 0, 0.5, 0], ["O", "2e", 0.25, 0, 0.3053], ["O", "2e", 0.25, 0, 0.7456], ["O", "2e", 0.25, 0, 0.9802], ["O", "2f", 0.25, 0.5, 0.4632], ["O", "4i", 0.0352, 0, 0.5904], ["O", "4i", 0.0404, 0, 0.1381], ["O", "4j", 0.001, 0.5, 0.2709]], "relaxed_in": "r²SCAN+U (U = 1 eV on uranium and 3 eV on W)", "starting_structure": "a calculated one from the Materials Project"}, "ground_state": {"method": "r²SCAN+U", "program": "our DFT code", "energy_above_hull_meV_per_atom": 36, "magnetic_order": "ferromagnetic", "kind_of_order_is_decided_in_this_method": false}, "notes_on_the_results": {"notes": ["The remaining notes are on the crystal's structure and ground state.", "The magnetic order is undecided, since the lowest states are too close to rank with confidence.", "The ground state's Fermi level lies about 0.9 eV above a gap of about 0.6 eV, with 2 electrons between them for every 30 atoms.", "The crystal comes out as a metal with its U, which suits insulators: a U favours moments, and an order of charges or orbitals that would open a gap can be missed."]}, "run_times": {"this_property": ["Our DFT code, r²SCAN+U single point with Bader charges (30 atoms, 256 k-points, spin-polarised): 8.8 min on 32 vCPUs (AMD EPYC)."]}}